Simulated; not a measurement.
{"formula": "CuSO4", "space_group": "P2_1/m", "property": "relaxed structure and formation energy", "method": {"name": "r²SCAN+rVV10", "program": "dft", "known_error": "On layered crystals in our tests, it missed measured formation enthalpies by 0.08 eV per atom and volumes by 1.9% on average. Its competing phases and elements may have used any of our builds. Put on one zero, their energies agreed within 0.13 meV per atom in nine of ten, but about one magnetic run in fifty ended in another state."}, "notes": ["The hull is built from a list of measured and predicted phases of these elements, in the same method. Most of those were relaxed by a learned potential and then loosely by DFT, which in a few left the potential's cell as it was.", "In our tests the cohesive energies of 22 transition metals missed by 0.4 eV per atom on average, and a compound carries its elements' errors in proportion.", "A label such as O1 counts that element's sites, in the structure's order.", "The formation energy is relative to fcc Cu, orthorhombic S₈ and O₂ molecules.", "Its gap is called direct or indirect in the zone of the magnetic cell, which is twice as large as the crystal's primitive cell and folds its bands.", "Without a U, the gap in r²SCAN+rVV10 of a compound with moments on an open d shell can be several times too narrow.", "r²SCAN+rVV10 can choose the wrong magnetic order, or give one to a crystal that really has none."], "values": {"formation_energy_eV_per_atom": -1.162, "energy_above_hull_meV_per_atom": 103, "cohesive_energy_eV_per_atom": 4.26, "band_gap_eV": 1.45, "gap_is_direct": false, "least_direct_gap_eV": 1.55, "density_g_per_cm3": 3.61, "volume_Å3_per_atom": 12.23, "magnetic_order": "antiferromagnetic", "kind_of_order_is_decided_in_this_method": true, "net_moment_μB_per_formula_unit": 0.0, "dimensions_of_bonding": 2, "is_polar": false, "nearest_neighbours_Å": {"S–O": 1.45, "Cu–O": 1.98}, "neighbours": {"Cu": "6 O (2 at 1.98, 2 at 2.03 and 2 at 2.37 Å) [CuO₆ octahedron, uneven bonds, angles 72 to 108°]", "S": "4 O (1 at 1.45, 2 at 1.48 and 1 at 1.55 Å)", "O1": "1 S at 1.55 Å and 2 Cu at 2.03 Å", "O2": "1 S at 1.45 Å and 2 Cu at 2.37 Å", "O3": "1 S at 1.48 Å and 1 Cu at 1.98 Å (S–O–Cu 95°)"}, "shortest_distances_of_other_pairs_Å": {"Cu–S": 2.58, "Cu–Cu": 3.35}, "lowest_mixture_of_other_formulas": [{"formula": "CuS2O7", "space_group": "P-1", "share_of_atoms": 0.556, "formation_energy_eV_per_atom": -1.248, "structure_is_by_analogy": true}, {"formula": "Cu2O(SO4)", "space_group": "C2/m", "share_of_atoms": 0.444, "formation_energy_eV_per_atom": -1.123, "structure_is_from": "the Materials Project"}], "energy_above_that_mixture_meV_per_atom": 30}, "measured": ["Measured on CuSO4 (Pnma): cohesive energy 2385.2 kJ/mol (298.15 K, atomisation enthalpy at 298 K).", "Measured on CuSO4 (chalcocyanite, Pnma): density 3.902 g/cm³ (synthetic, from X-ray cell).", "Measured on CuSO4 (chalcocyanite, Pnma): density 3.89 g/cm³ (calculated from the cell, X-ray cell).", "Measured on CuSO4 (orthorhombic, Pnma): formation enthalpy -769.9 kJ/mol (298 K).", "Measured on CuSO4 (Pnma): formation enthalpy -771.4 kJ/mol (298 K).", "Measured on CuSO4 (chalcocyanite, Pnma): formation enthalpy -184.36 kcal/mol.", "Measured on CuSO4 (Pnma): volume 11.30 Å³/atom (diffraction).", "Measured on CuSO4 (Pnma): volume 11.36 Å³/atom (diffraction)."], "structure": {"cell": {"a": 4.704, "b": 6.708, "c": 4.658, "beta": 86.74}, "sites": [["Cu", "2a", 0, 0, 0], ["S", "2e", 0.3633, 0.25, 0.1871], ["O", "2e", 0.225, 0.25, 0.8918], ["O", "2e", 0.6716, 0.25, 0.1614], ["O", "4f", 0.2462, 0.0636, 0.3181]], "relaxed_in": "r²SCAN+rVV10", "before_relaxation": {"source": "a calculated one from the Open Quantum Materials Database", "space_group": "P2_1/m", "cell": {"a": 4.617, "b": 6.69, "c": 4.78, "beta": 92.37}, "sites": [["Cu", "2a", 0, 0, 0], ["S", "2e", 0.3803, 0.25, 0.196], ["O", "2e", 0.2146, 0.25, 0.9031], ["O", "2e", 0.6927, 0.25, 0.1756], ["O", "4f", 0.2695, 0.0621, 0.3204]]}}, "notes_on_the_results": {"notes": ["DFT reaches this structure both by itself and after a learned potential has taken the relaxation's first steps. No distortion of lower symmetry was looked for, except any that an order of spins or orbitals brings, so the crystal may be unstable against one.", "Through its 6 O, Cu shares edges with 2 Cu and 2 S, and corners with 2 S. Through its 4 O, S shares edges with 2 Cu, and corners with 2 Cu.", "The strongest bonds, judged by their lengths, form layers, and the shortest contact between those is O–O at 2.92 Å.", "The crystal lies 103 meV per atom above another structure of this formula, a measured one (COD 9009830) in space group Pnma. That structure has a formation energy of −1.265 eV per atom and 11.1 Å³ per atom, and is listed with 24 atoms in its primitive cell. On its own mesh of k-points, that structure's gap is 1.1 eV in r²SCAN+rVV10 (a full calculation may find another magnetic order, and a gap that differs by about 1 eV)."]}, "run_times": {"relaxation_and_ground_state": ["The learned potential PET-MAD, first guess at the structure, which DFT may not use (12 atoms): 15 s on 4 vCPUs (AMD EPYC).", "r²SCAN+rVV10 single point, 13 runs: from 8 s (12 atoms, 36 k-points, light settings) to 16 s (24 atoms, 18 k-points, spin-polarised, light settings) on 4 vCPUs (AMD EPYC), summing to 2.4 min.", "r²SCAN+rVV10 single point, 6 runs (24 atoms, spin-polarised, light settings): from 5 s (3×3×3 k-mesh) to 7 s (24 k-points) on 16 vCPUs (AMD EPYC), summing to 36 s.", "r²SCAN+rVV10 relaxation, 4 runs (spin-polarised): from 12 s (12 atoms, 36 k-points, 7 steps) to 27 s (24 atoms, 128 k-points, 6 steps) on 16 vCPUs (AMD EPYC), summing to 69 s.", "r²SCAN+rVV10 single point with band energies, 2 runs (24 atoms, 128 k-points, spin-polarised): 23 s (bands at 58 k-points) and 33 s (bands at 94 k-points) on 16 vCPUs (AMD EPYC).", "Together these used 53 vCPU-minutes."]}}